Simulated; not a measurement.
{"formula": "Nb4Mo3Ir", "space_group": "Pmmm", "property": "orbital make-up of the electronic states", "method": {"name": "r²SCAN, with Löwdin's projections of the states", "program": "our DFT code", "known_error": "In our tests on 61 crystals, our DFT code and VASP agreed within 0.05 eV on a centre and 1 point on a share nine times in ten, but another choice of orbitals often changes a share by 10 to 60% of itself, and typically moves a centre by 0.1 eV, or by 0.3 for an early metal's d and 0.7 for a metal's p."}, "notes": ["Our DFT code projects the states on free atoms' orbitals, made orthogonal by Löwdin's method, and our own script averages over energy, so counts and shares are approximate.", "A shell's centre is the mean energy of the middle 80% of its filled states, over all its element's atoms, and its marks are the means around their 10% and 90% points. Its count includes its share of the bonds, so a formally empty shell has one too.", "Energies are from the Fermi level, and states are counted down to −12 eV, or −17 for Nb 4d and Mo 4d. A shell may have gaps between its marks, so its centre is a mean and needn't be a level. Weight in a distant band can pull a mark far out, and the centre too.", "Densities of states are of both spins, and are converged to about 5%, except beside narrow peaks and in dips. Those at the Fermi level are averaged over about 0.1 eV, so beside a steep edge they take in its tail.", "The rest of the states lies in shells that aren't named, such as most elements' outer s, or in no orbital, as between the atoms. Most metals' empty p shells aren't projected on, so their neighbours' counts and shares take in part of that weight.", "These states are calculated without spin–orbit coupling, which would split Ir 5d."], "structure": {"cell": {"a": 3.225, "b": 4.538, "c": 9.042}, "sites": [["Nb", "1a", 0, 0, 0], ["Nb", "1c", 0, 0, 0.5], ["Nb", "2r", 0, 0.5, 0.2482], ["Mo", "1f", 0.5, 0.5, 0], ["Mo", "2s", 0.5, 0, 0.2555], ["Ir", "1h", 0.5, 0.5, 0.5]], "relaxed_in": "r²SCAN", "starting_structure": "a calculated one from the Alexandria database"}, "values": {"filled_shells": {"Nb 4d": {"electrons_per_atom": 4.1, "centre_eV": -2.56, "lower_mark_eV": -4.6, "upper_mark_eV": -0.8}, "Mo 4d": {"electrons_per_atom": 5.3, "centre_eV": -2.2, "lower_mark_eV": -4.1, "upper_mark_eV": -0.7}, "Ir 5d": {"electrons_per_atom": 7.8, "centre_eV": -3.76, "lower_mark_eV": -5.0, "upper_mark_eV": -1.5}}, "states_at_the_fermi_level_per_eV_per_atom": 0.66, "mean_states_per_eV_per_atom_in_ranges_from_the_fermi_level": {"−1.5 to 0 eV": 0.96, "−0.3 to 0 eV": 0.59, "0 to 0.3 eV": 0.51, "0 to 1.5 eV": 0.73}, "shares_at_the_fermi_level_percent": {"Mo 4d": 43, "Nb 4d": 30, "Ir 5d": 12, "the rest": 15}, "states_at_the_fermi_level_per_eV_per_atom_of_its_element": {"Nb 4d": 0.4, "Mo 4d": 0.75, "Ir 5d": 0.64}}, "ground_state": {"method": "r²SCAN", "program": "our DFT code", "energy_above_hull_meV_per_atom": 22, "magnetic_order": "none"}, "notes_on_the_results": {"notes": ["Within 1.5 eV of the Fermi level the density of states, per eV and atom and averaged over about 0.1 eV, is highest (1.46) at −1.10 eV. Within 1.5 eV of the Fermi level it is lowest (0.45) at +0.30 eV."]}, "run_times": {"this_property": ["Our DFT code, r²SCAN single point with density of states (8 atoms, 352 k-points, 2,400-point k-mesh for the density of states): 23 s on 16 vCPUs (AMD EPYC)."]}}